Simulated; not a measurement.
{"formula": "Ba3Pt7Au2", "space_group": "R-3m", "property": "plasma frequency and Fermi velocity", "method": {"name": "r²SCAN", "program": "The DFT code and BoltzTraP2 26.3.1", "known_error": "In our tests on 28 metals, its plasma frequencies missed the measured ones by 13% in the median and were mostly too high, most of all in the magnets Fe and FeSn, at 1.7 and 2.6 times the measured."}, "notes": ["BoltzTraP2 interpolated the bands from 264 irreducible k-points. The sums over the Fermi surface are at 300 K, without spin–orbit coupling. The plasma frequency is Drude's, unscreened. All electrons are taken to have one mean free path λ, which isn't calculated. Correlations that make electrons heavier are left out."], "values": {"plasma_frequency_eV": 2.83, "rms_fermi_velocity_1e5_m_per_s": 3.52, "resistivity_times_mean_free_path_1e-16_ohm_m2": 23.0, "lowest_plasma_frequency_eV": 2.47, "highest_plasma_frequency_eV": 2.99, "resistivity_times_mean_free_path_along_best_axis_1e-16_ohm_m2": 21.5, "resistivity_times_mean_free_path_along_worst_axis_1e-16_ohm_m2": 27.0}, "structure": {"cell": {"a": 5.635, "c": 27.243}, "sites": [["Ba", "3a", 0, 0, 0], ["Ba", "6c", 0, 0, 0.1405], ["Pt", "3b", 0, 0, 0.5], ["Pt", "18h", 0.1667, 0.8333, 0.4166], ["Au", "6c", 0, 0, 0.3324]], "relaxed_in": "r²SCAN", "starting_structure": "a calculated one from the Alexandria database"}, "ground_state": {"method": "r²SCAN", "program": "dft", "energy_above_hull_meV_per_atom": 0, "magnetic_order": "none"}, "notes_on_the_results": {"notes": ["The plasma frequency is 2.99 eV in the ab plane and 2.47 along c, with a root mean square of 2.83. On their own k-mesh, these sums have 0.52 states per eV and atom at the Fermi level.", "The resistivity times λ is 21.5 × 10⁻¹⁶ Ω m² in the ab plane and 27.0 along c, with a harmonic mean of 23.0."]}, "run_times": {"this_property": ["r²SCAN single point with band energies (12 atoms, 196 k-points, bands at 40 k-points): 24 s on 4 vCPUs (AMD EPYC).", "r²SCAN single point with band energies, 4 runs (12 atoms, 196 k-points): from 15 s (bands at 98 k-points) to 34 s (bands at 320 k-points) on 16 vCPUs (AMD EPYC), summing to 1.7 min.", "BoltzTraP2, band interpolation and Boltzmann transport, 3 runs (12 atoms, 7 bands): from 3 s (40 irreducible k-points) to 4 s (264 irreducible k-points) on 4 vCPUs (AMD EPYC), summing to 10 s.", "Together these used 29 vCPU-minutes."]}}